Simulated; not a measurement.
{"formula": "Li5Fe5Ti2O12", "space_group": "C2", "property": "electric field gradients and quadrupole couplings", "method": {"name": "r²SCAN+U (U = 2.5 eV on Fe and 1.4 eV on Ti)", "program": "dft", "known_error": "In our tests on 74 crystals, none a known magnet or with a U, 83 quadrupole couplings lay typically 10% from the measured ones, but small ones can be far off, and in four salts with nearly degenerate d orbitals Fe's Mössbauer splittings were mostly 1.6 to 3 times too large."}, "notes": ["The gradients are for atoms at rest. Vzz is the tensor's principal value of largest size. A coupling is the size of eQVzz/h, for the isotope's tabulated quadrupole moment Q (Stone, IAEA, INDC(NDS)-0833, 2021). A site's number counts its element's sites in the structure's order.", "The gradients are those of the magnetic state, whose order, uneven filling of the orbitals or slight distortion can give a site a gradient or an asymmetry that the structure's symmetry forbids. Where it makes a site's atoms differ, the largest is given. An NQR line leaves out the hyperfine field of that order, which would split it.", "The remaining notes are on the crystal's structure and ground state.", "In our tests on oxides, the gap in r²SCAN with a U missed measured ones by 0.5 eV on average, and was about as often too wide as too narrow.", "r²SCAN+U can choose the wrong magnetic order, or give one to a crystal that really has none."], "caution": "Some of these results are doubtful; see the notes after them.", "structure": {"cell": {"a": 5.142, "b": 9.008, "c": 9.951, "beta": 101.16}, "sites": [["Li", "2a", 0, 0, 0], ["Li", "4c", 0.2507, 0.8309, 0.248], ["Li", "4c", 0.2486, 0.0036, 0.7539], ["Fe", "2a", 0, 0.3351, 0], ["Fe", "2b", 0, 0.4981, 0.5], ["Fe", "2b", 0, 0.8376, 0.5], ["Fe", "4c", 0.2508, 0.1632, 0.2481], ["Ti", "2a", 0, 0.6637, 0], ["Ti", "2b", 0, 0.1596, 0.5], ["O", "4c", 0.111, 0.0144, 0.3724], ["O", "4c", 0.1202, 0.3227, 0.3875], ["O", "4c", 0.1048, 0.5037, 0.8867], ["O", "4c", 0.1293, 0.8164, 0.8813], ["O", "4c", 0.1462, 0.6631, 0.3824], ["O", "4c", 0.1426, 0.1763, 0.8873]], "relaxed_in": "r²SCAN+U (U = 2.5 eV on Fe and 1.4 eV on Ti)", "starting_structure": "a calculated one from the Materials Project"}, "values": {"sites": {"Li1": {"Vzz_1e21_V_per_m2": -0.041, "asymmetry": 0.28, "isotope": "7Li", "quadrupole_coupling_size_MHz": 0.039, "highest_NQR_line_MHz": 0.02}, "Li2": {"Vzz_1e21_V_per_m2": 0.042, "asymmetry": 0.85, "isotope": "7Li", "quadrupole_coupling_size_MHz": 0.041, "highest_NQR_line_MHz": 0.023}, "Li3": {"Vzz_1e21_V_per_m2": -0.117, "asymmetry": 0.63, "isotope": "7Li", "quadrupole_coupling_size_MHz": 0.113, "highest_NQR_line_MHz": 0.06}, "Fe1": {"Vzz_1e21_V_per_m2": 1.1, "asymmetry": 0.94}, "Fe2": {"Vzz_1e21_V_per_m2": 17.8, "asymmetry": 0.16}, "Fe3": {"Vzz_1e21_V_per_m2": 14.0, "asymmetry": 0.11}, "Fe4": {"Vzz_1e21_V_per_m2": 14.6, "asymmetry": 0.02}, "Ti1": {"Vzz_1e21_V_per_m2": -1.48, "asymmetry": 0.28, "Vzz_axis": "towards a neighbouring O", "isotope": "49Ti", "quadrupole_coupling_size_MHz": 8.85, "highest_NQR_line_MHz": 1.88}, "Ti2": {"Vzz_1e21_V_per_m2": -1.95, "asymmetry": 0.8, "Vzz_axis": "at 17° to its shortest bond (to O)", "isotope": "49Ti", "quadrupole_coupling_size_MHz": 11.6, "highest_NQR_line_MHz": 2.32}, "O1": {"Vzz_1e21_V_per_m2": 2.54, "asymmetry": 0.09, "isotope": "17O", "quadrupole_coupling_size_MHz": 1.57, "highest_NQR_line_MHz": 0.471}, "O2": {"Vzz_1e21_V_per_m2": 1.75, "asymmetry": 0.7, "isotope": "17O", "quadrupole_coupling_size_MHz": 1.08, "highest_NQR_line_MHz": 0.302}, "O3": {"Vzz_1e21_V_per_m2": 3.62, "asymmetry": 0.75, "isotope": "17O", "quadrupole_coupling_size_MHz": 2.24, "highest_NQR_line_MHz": 0.619}, "O4": {"Vzz_1e21_V_per_m2": -0.97, "asymmetry": 0.35, "isotope": "17O", "quadrupole_coupling_size_MHz": 0.597, "highest_NQR_line_MHz": 0.175}, "O5": {"Vzz_1e21_V_per_m2": 1.21, "asymmetry": 0.83, "isotope": "17O", "quadrupole_coupling_size_MHz": 0.749, "highest_NQR_line_MHz": 0.204}, "O6": {"Vzz_1e21_V_per_m2": -2.77, "asymmetry": 0.18, "isotope": "17O", "quadrupole_coupling_size_MHz": 1.71, "highest_NQR_line_MHz": 0.51}}}, "ground_state": {"method": "r²SCAN+U", "program": "dft", "energy_above_hull_meV_per_atom": 28, "magnetic_order": "antiferromagnetic"}, "notes_on_the_results": {"notes": ["Where the asymmetry is near 1, Vzz's sign and axis say little.", "The remaining notes are on the crystal's structure and ground state.", "The lowest calculated mixture of competing phases rests on the fitted energy of Fe, with which that metal's compounds are usually off by 0.1 eV for each of its atoms, and seldom by over 0.3. Alloys and other metal-rich compounds of Fe are left out in r²SCAN+U, and one of them might lower the mixture.", "The electrons with a U may settle in several states, and this is the lowest that a search found in this cell."]}, "run_times": {"this_property": ["r²SCAN+U single point with electric field gradients (48 atoms, 90 k-points, spin-polarised): 3.2 min on 16 vCPUs (Intel Xeon)."]}}